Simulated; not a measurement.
{"material": "amorphous Hf₀.₉P₀.₁O₂.₀₅ on 4H-SiC", "family": "amorphous insulators on GaN and silicon carbide", "design": {"channel": "4H-SiC", "host": "Hf", "guest": "P", "share": 0.1, "nitrogen": 0}, "what": "one periodic stack of amorphous Hf₀.₉P₀.₁O₂.₀₅ and 4H-SiC(0001), with two interfaces", "formula": "Hf32C120H24O86P4Si120", "method": "Quenched from the melt with the learned potential PET-MAD, and partly relaxed in r²SCAN with the channel's inner planes held. The barriers use this stack's line-up, HSE06 edges for the channel, and dielectric-dependent PBE0 edges for the vibrating glass. The channel is two mirrored halves, whose backs are capped with hydrogen and face each other across a gap.", "check_against_measurements": {"summary": "Barriers for holes were compared with 18 photoemission values from three groups, mostly of simple oxides on GaN. A change of insulator within one group's values was 0.63 eV off, against 1.03 eV for predicting no change, but among the metal oxides alone it was hardly better than predicting no change. Barriers for electrons failed the same check (1.6 eV off, no better than no change), and oxynitrides, the interface's own dipole and the other properties are unchecked.", "properties": {"barrier for holes": {"bar": "missed, with an error in a change of 0.63 eV, where 0.5 was allowed and predicting no change gives 1.03", "least_change_taken_as_resolved": "0.65 eV"}}, "failed": {"barrier for electrons": "an error in a change of 1.63 eV, against a bar of 0.50 and 1.60 for predicting no change"}}, "known_limit": "Against 12 measured cases on GaN and SiC, ten of this method's conduction edges were within about 0.8 eV, as often high as low. MgO's was about 3 eV too low, and that of an oxide of Al and Ti 1.5 eV too high. So a change in the barrier for electrons between insulators was no better than predicting none.", "caveats": ["By our own rule, a cell is partly crystallised if its cations' strongest Bragg peak is over half a perfect crystal's. Glassy ones have 0.15 to 0.4 of it, and some lie between.", "The hybrid's gaps of these glasses can miss those of real films by about 2 eV either way. Silica's is 9.9 eV against a measured 8.9 (Afanas'ev and Stesmans, 2000), and MgO's barriers on GaN are 2.3 eV for holes and 0.1 for electrons, against a measured 1.2 and 2.8 (Supardan and colleagues, 2019)."], "against_photoemission": "This very pair wasn't compared. In the check's HfO₂ on 4H-SiC, the insulator's conduction edge over the channel's valence edge is 0.23 eV above one group's measured value, and the barrier for holes is 0.57 eV above one group's measured value. This design may miss by another amount.", "quench_ps": 13.8, "partly_crystallised": false, "strongest_bragg_peak_of_the_cations": 0.324, "barriers_ev": {"electrons": 0.84, "holes": 2.418}, "r2scan_gap_at_one_k_point_ev": 3.094, "largest_force_left_ev_angstrom": 0.118, "structure_from_learned_potential": {"lattice_angstrom": [[9.228, 5.328, 0.0], [-9.228, 5.328, 0.0], [0.0, 0.0, 46.581]], "sites_fractional": [["Si", 0.9985, 0.5002, 0.5878], ["Si", 0.168, 0.8356, 0.5881], ["Si", 0.0003, 0.9976, 0.5889], ["Si", 0.1633, 0.3296, 0.5867], ["Si", 0.3287, 0.6648, 0.5881], ["Si", 0.3342, 0.1706, 0.5883], ["Si", 0.4971, 0.4997, 0.5887], ["Si", 0.6629, 0.8309, 0.5908], ["Si", 0.5028, 0.0023, 0.5885], ["Si", 0.6664, 0.3326, 0.5892], ["Si", 0.8324, 0.6688, 0.5893], ["Si", 0.8337, 0.1657, 0.5877], ["C", 0.1652, 0.6675, 0.5745], ["C", 0.3363, 0.0035, 0.5753], ["C", 0.165, 0.1637, 0.5743], ["C", 0.3304, 0.4992, 0.5747], ["C", 0.4984, 0.8324, 0.5757], ["C", 0.501, 0.3347, 0.5752], ["C", 0.6645, 0.667, 0.5758], ["C", 0.8319, 0.9969, 0.5761], ["C", 0.6679, 0.1672, 0.5747], ["C", 0.8314, 0.5007, 0.5757], ["C", 0.9999, 0.8331, 0.5749], ["C", 0.9981, 0.3325, 0.5743], ["Si", 0.1664, 0.6669, 0.5342], ["Si", 0.334, 0.0009, 0.5345], ["Si", 0.1662, 0.1656, 0.5341], ["Si", 0.333, 0.5001, 0.5342], ["Si", 0.5, 0.8331, 0.5347], ["Si", 0.5004, 0.3336, 0.5345], ["Si", 0.6663, 0.667, 0.5349], ["Si", 0.8328, 0.9988, 0.5348], ["Si", 0.6668, 0.1668, 0.5343], ["Si", 0.8326, 0.5002, 0.5348], ["Si", 0.9998, 0.8333, 0.5345], ["Si", 0.9994, 0.3331, 0.534], ["C", 0.1667, 0.5, 0.5209], ["C", 0.3333, 0.8333, 0.5209], ["C", 0.1667, 1.0, 0.5209], ["C", 0.3333, 0.3333, 0.5209], ["C", 0.5, 0.6667, 0.5209], ["C", 0.5, 0.1667, 0.5209], ["C", 0.6667, 0.5, 0.5209], ["C", 0.8333, 0.8333, 0.5209], ["C", 0.6667, 1.0, 0.5209], ["C", 0.8333, 0.3333, 0.5209], ["C", 0.0, 0.6667, 0.5209], ["C", 0.0, 0.1667, 0.5209], ["Si", 0.1667, 0.5, 0.4802], ["Si", 0.3333, 0.8333, 0.4802], ["Si", 0.1667, 1.0, 0.4802], ["Si", 0.3333, 0.3333, 0.4802], ["Si", 0.5, 0.6667, 0.4802], ["Si", 0.5, 0.1667, 0.4802], ["Si", 0.6667, 0.5, 0.4802], ["Si", 0.8333, 0.8333, 0.4802], ["Si", 0.6667, 1.0, 0.4802], ["Si", 0.8333, 0.3333, 0.4802], ["Si", 0.0, 0.6667, 0.4802], ["Si", 0.0, 0.1667, 0.4802], ["C", 0.1667, 0.6667, 0.4667], ["C", 0.3333, 0.0, 0.4667], ["C", 0.1667, 0.1667, 0.4667], ["C", 0.3333, 0.5, 0.4667], ["C", 0.5, 0.8333, 0.4667], ["C", 0.5, 0.3333, 0.4667], ["C", 0.6667, 0.6667, 0.4667], ["C", 0.8333, 0.0, 0.4667], ["C", 0.6667, 0.1667, 0.4667], ["C", 0.8333, 0.5, 0.4667], ["C", 0.0, 0.8333, 0.4667], ["C", 0.0, 0.3333, 0.4667], ["Si", 0.1667, 0.6667, 0.4261], ["Si", 0.3333, 0.0, 0.4261], ["Si", 0.1667, 0.1667, 0.4261], ["Si", 0.3333, 0.5, 0.4261], ["Si", 0.5, 0.8333, 0.4261], ["Si", 0.5, 0.3333, 0.4261], ["Si", 0.6667, 0.6667, 0.4261], ["Si", 0.8333, 0.0, 0.4261], ["Si", 0.6667, 0.1667, 0.4261], ["Si", 0.8333, 0.5, 0.4261], ["Si", 0.0, 0.8333, 0.4261], ["Si", 0.0, 0.3333, 0.4261], ["C", 1.0, 0.5, 0.4128], ["C", 0.1667, 0.8333, 0.4128], ["C", 0.0, 0.0, 0.4128], ["C", 0.1667, 0.3333, 0.4128], ["C", 0.3333, 0.6667, 0.4128], ["C", 0.3333, 0.1667, 0.4128], ["C", 0.5, 0.5, 0.4128], ["C", 0.6667, 0.8333, 0.4128], ["C", 0.5, 1.0, 0.4128], ["C", 0.6667, 0.3333, 0.4128], ["C", 0.8333, 0.6667, 0.4128], ["C", 0.8333, 0.1667, 0.4128], ["Si", 1.0, 0.5, 0.3721], ["Si", 0.1667, 0.8333, 0.3721], ["Si", 0.0, 0.0, 0.3721], ["Si", 0.1667, 0.3333, 0.3721], ["Si", 0.3333, 0.6667, 0.3721], ["Si", 0.3333, 0.1667, 0.3721], ["Si", 0.5, 0.5, 0.3721], ["Si", 0.6667, 0.8333, 0.3721], ["Si", 0.5, 1.0, 0.3721], ["Si", 0.6667, 0.3333, 0.3721], ["Si", 0.8333, 0.6667, 0.3721], ["Si", 0.8333, 0.1667, 0.3721], ["C", 0.1667, 0.6667, 0.3586], ["C", 0.3333, 0.0, 0.3586], ["C", 0.1667, 0.1667, 0.3586], ["C", 0.3333, 0.5, 0.3586], ["C", 0.5, 0.8333, 0.3586], ["C", 0.5, 0.3333, 0.3586], ["C", 0.6667, 0.6667, 0.3586], ["C", 0.8333, 0.0, 0.3586], ["C", 0.6667, 0.1667, 0.3586], ["C", 0.8333, 0.5, 0.3586], ["C", 0.0, 0.8333, 0.3586], ["C", 0.0, 0.3333, 0.3586], ["H", 0.1667, 0.6667, 0.3356], ["H", 0.3333, 0.0, 0.3356], ["H", 0.1667, 0.1667, 0.3356], ["H", 0.3333, 0.5, 0.3356], ["H", 0.5, 0.8333, 0.3356], ["H", 0.5, 0.3333, 0.3356], ["H", 0.6667, 0.6667, 0.3356], ["H", 0.8333, 0.0, 0.3356], ["H", 0.6667, 0.1667, 0.3356], ["H", 0.8333, 0.5, 0.3356], ["H", 0.0, 0.8333, 0.3356], ["H", 0.0, 0.3333, 0.3356], ["Si", 0.9998, 0.502, 0.9998], ["Si", 0.1675, 0.838, 0.0004], ["Si", 0.9994, 0.0019, 0.0], ["Si", 0.1644, 0.3339, 0.9977], ["Si", 0.333, 0.6693, 0.9996], ["Si", 0.333, 0.1693, 0.0002], ["Si", 0.4968, 0.5002, 0.9994], ["Si", 0.6637, 0.837, 1.0], ["Si", 0.4981, 0.0038, 0.9999], ["Si", 0.6686, 0.341, 0.0003], ["Si", 0.8341, 0.6731, 0.001], ["Si", 0.8305, 0.1681, 0.999], ["C", 0.1667, 0.6692, 0.013], ["C", 0.334, 0.0044, 0.014], ["C", 0.1663, 0.1695, 0.0127], ["C", 0.3306, 0.4997, 0.0126], ["C", 0.4989, 0.837, 0.0134], ["C", 0.4988, 0.336, 0.0133], ["C", 0.663, 0.6683, 0.013], ["C", 0.8317, 0.0019, 0.0131], ["C", 0.6661, 0.1706, 0.0129], ["C", 0.8352, 0.5058, 0.0138], ["C", 0.0003, 0.8368, 0.014], ["C", 0.9992, 0.3332, 0.0126], ["Si", 0.1666, 0.667, 0.0537], ["Si", 0.3337, 0.001, 0.0542], ["Si", 0.1666, 0.1675, 0.0537], ["Si", 0.3325, 0.4995, 0.0535], ["Si", 0.4999, 0.834, 0.0539], ["Si", 0.4997, 0.3338, 0.054], ["Si", 0.6656, 0.6667, 0.0539], ["Si", 0.8329, 0.0004, 0.0538], ["Si", 0.6667, 0.1673, 0.0537], ["Si", 0.834, 0.5011, 0.0541], ["Si", 0.0001, 0.8339, 0.0542], ["Si", 0.0001, 0.333, 0.0535], ["C", 0.1667, 0.5, 0.0675], ["C", 0.3333, 0.8333, 0.0675], ["C", 0.1667, 1.0, 0.0675], ["C", 0.3333, 0.3333, 0.0675], ["C", 0.5, 0.6667, 0.0675], ["C", 0.5, 0.1667, 0.0675], ["C", 0.6667, 0.5, 0.0675], ["C", 0.8333, 0.8333, 0.0675], ["C", 0.6667, 1.0, 0.0675], ["C", 0.8333, 0.3333, 0.0675], ["C", 0.0, 0.6667, 0.0675], ["C", 0.0, 0.1667, 0.0675], ["Si", 0.1667, 0.5, 0.1081], ["Si", 0.3333, 0.8333, 0.1081], ["Si", 0.1667, 1.0, 0.1081], ["Si", 0.3333, 0.3333, 0.1081], ["Si", 0.5, 0.6667, 0.1081], ["Si", 0.5, 0.1667, 0.1081], ["Si", 0.6667, 0.5, 0.1081], ["Si", 0.8333, 0.8333, 0.1081], ["Si", 0.6667, 1.0, 0.1081], ["Si", 0.8333, 0.3333, 0.1081], ["Si", 0.0, 0.6667, 0.1081], ["Si", 0.0, 0.1667, 0.1081], ["C", 0.1667, 0.6667, 0.1216], ["C", 0.3333, 0.0, 0.1216], ["C", 0.1667, 0.1667, 0.1216], ["C", 0.3333, 0.5, 0.1216], ["C", 0.5, 0.8333, 0.1216], ["C", 0.5, 0.3333, 0.1216], ["C", 0.6667, 0.6667, 0.1216], ["C", 0.8333, 0.0, 0.1216], ["C", 0.6667, 0.1667, 0.1216], ["C", 0.8333, 0.5, 0.1216], ["C", 0.0, 0.8333, 0.1216], ["C", 0.0, 0.3333, 0.1216], ["Si", 0.1667, 0.6667, 0.1622], ["Si", 0.3333, 0.0, 0.1622], ["Si", 0.1667, 0.1667, 0.1622], ["Si", 0.3333, 0.5, 0.1622], ["Si", 0.5, 0.8333, 0.1622], ["Si", 0.5, 0.3333, 0.1622], ["Si", 0.6667, 0.6667, 0.1622], ["Si", 0.8333, 0.0, 0.1622], ["Si", 0.6667, 0.1667, 0.1622], ["Si", 0.8333, 0.5, 0.1622], ["Si", 0.0, 0.8333, 0.1622], ["Si", 0.0, 0.3333, 0.1622], ["C", 1.0, 0.5, 0.1756], ["C", 0.1667, 0.8333, 0.1756], ["C", 0.0, 0.0, 0.1756], ["C", 0.1667, 0.3333, 0.1756], ["C", 0.3333, 0.6667, 0.1756], ["C", 0.3333, 0.1667, 0.1756], ["C", 0.5, 0.5, 0.1756], ["C", 0.6667, 0.8333, 0.1756], ["C", 0.5, 1.0, 0.1756], ["C", 0.6667, 0.3333, 0.1756], ["C", 0.8333, 0.6667, 0.1756], ["C", 0.8333, 0.1667, 0.1756], ["Si", 1.0, 0.5, 0.2162], ["Si", 0.1667, 0.8333, 0.2162], ["Si", 0.0, 0.0, 0.2162], ["Si", 0.1667, 0.3333, 0.2162], ["Si", 0.3333, 0.6667, 0.2162], ["Si", 0.3333, 0.1667, 0.2162], ["Si", 0.5, 0.5, 0.2162], ["Si", 0.6667, 0.8333, 0.2162], ["Si", 0.5, 1.0, 0.2162], ["Si", 0.6667, 0.3333, 0.2162], ["Si", 0.8333, 0.6667, 0.2162], ["Si", 0.8333, 0.1667, 0.2162], ["C", 0.1667, 0.6667, 0.2298], ["C", 0.3333, 0.0, 0.2298], ["C", 0.1667, 0.1667, 0.2298], ["C", 0.3333, 0.5, 0.2298], ["C", 0.5, 0.8333, 0.2298], ["C", 0.5, 0.3333, 0.2298], ["C", 0.6667, 0.6667, 0.2298], ["C", 0.8333, 0.0, 0.2298], ["C", 0.6667, 0.1667, 0.2298], ["C", 0.8333, 0.5, 0.2298], ["C", 0.0, 0.8333, 0.2298], ["C", 0.0, 0.3333, 0.2298], ["H", 0.1667, 0.6667, 0.2527], ["H", 0.3333, 0.0, 0.2527], ["H", 0.1667, 0.1667, 0.2527], ["H", 0.3333, 0.5, 0.2527], ["H", 0.5, 0.8333, 0.2527], ["H", 0.5, 0.3333, 0.2527], ["H", 0.6667, 0.6667, 0.2527], ["H", 0.8333, 0.0, 0.2527], ["H", 0.6667, 0.1667, 0.2527], ["H", 0.8333, 0.5, 0.2527], ["H", 0.0, 0.8333, 0.2527], ["H", 0.0, 0.3333, 0.2527], ["O", 0.0807, 0.5314, 0.832], ["O", 0.8395, 0.0671, 0.7879], ["Hf", 0.7109, 0.5172, 0.9369], ["Hf", 0.1141, 0.9491, 0.7774], ["O", 0.6686, 0.6758, 0.9222], ["O", 0.2039, 0.4146, 0.7737], ["O", 0.7755, 0.7352, 0.8325], ["O", 0.7743, 0.2766, 0.9189], ["O", 0.8996, 0.2851, 0.6732], ["Hf", 0.1139, 0.5486, 0.7753], ["O", 0.9248, 0.3503, 0.7879], ["O", 0.3201, 0.6647, 0.7531], ["O", 0.0273, 0.7177, 0.8678], ["O", 0.0712, 0.8328, 0.7432], ["O", 0.5354, 0.4429, 0.7618], ["Hf", 0.5011, 0.8814, 0.8696], ["O", 0.9969, 0.491, 0.9652], ["O", 0.6733, 0.2755, 0.6906], ["P", 0.0161, 0.7464, 0.8997], ["O", 0.8495, 0.5692, 0.8063], ["Hf", 0.8425, 0.8672, 0.9372], ["O", 0.1698, 0.1662, 0.6685], ["Hf", 0.7105, 0.1633, 0.7793], ["O", 0.676, 0.2074, 0.8208], ["O", 0.4942, 0.0085, 0.9644], ["O", 0.8377, 0.1661, 0.6235], ["O", 0.2436, 0.1134, 0.8206], ["O", 0.5509, 0.2422, 0.7823], ["O", 0.8695, 0.8151, 0.7855], ["O", 0.0051, 0.5001, 0.6225], ["O", 0.3284, 0.8895, 0.7241], ["O", 0.8606, 0.9946, 0.6711], ["O", 0.1745, 0.8233, 0.9103], ["Hf", 0.6966, 0.1931, 0.6518], ["O", 0.5839, 0.0057, 0.6769], ["O", 0.6662, 0.3165, 0.6242], ["O", 0.3067, 0.6852, 0.8634], ["Hf", 0.4008, 0.8752, 0.7648], ["Hf", 0.4924, 0.0824, 0.7071], ["O", 0.4773, 0.0766, 0.9142], ["Hf", 0.324, 0.3218, 0.9331], ["O", 0.5203, 0.007, 0.6241], ["Hf", 0.121, 0.758, 0.7087], ["O", 0.1551, 0.3141, 0.6216], ["O", 0.666, 0.8961, 0.8481], ["O", 0.7983, 0.0027, 0.9153], ["Hf", 0.0171, 0.2213, 0.7668], ["O", 0.1787, 0.8513, 0.6228], ["Hf", 0.434, 0.1202, 0.8191], ["O", 0.3216, 0.9955, 0.7819], ["O", 0.5657, 0.9528, 0.7947], ["O", 0.045, 0.2548, 0.9017], ["Hf", 0.1483, 0.4554, 0.8715], ["O", 0.7167, 0.6684, 0.6863], ["O", 0.2287, 0.7365, 0.7956], ["Hf", 0.6047, 0.2599, 0.8874], ["Hf", 0.1842, 0.7457, 0.8385], ["Hf", 0.8726, 0.3815, 0.711], ["O", 0.2723, 0.7566, 0.673], ["Hf", 0.8528, 0.3979, 0.8318], ["O", 0.4576, 0.2253, 0.7314], ["Hf", 0.4789, 0.6702, 0.9353], ["O", 0.3808, 0.9383, 0.8426], ["O", 0.4433, 0.2078, 0.8587], ["O", 0.2571, 0.3594, 0.8576], ["O", 0.4698, 0.445, 0.6859], ["O", 0.8276, 0.6872, 0.9657], ["Hf", 0.6493, 0.0598, 0.932], ["Hf", 0.3307, 0.3587, 0.6519], ["Hf", 0.8464, 0.8152, 0.6564], ["O", 0.0351, 0.8435, 0.6771], ["O", 0.658, 0.0909, 0.8797], ["Hf", 0.2176, 0.1661, 0.862], ["O", 0.0336, 0.5627, 0.7379], ["O", 0.6749, 0.3662, 0.966], ["O", 0.3474, 0.6706, 0.965], ["O", 0.4762, 0.4876, 0.6232], ["O", 0.7524, 0.4187, 0.8643], ["Hf", 0.1374, 0.5614, 0.6554], ["O", 0.3453, 0.4948, 0.9131], ["O", 0.9983, 0.5616, 0.6858], ["O", 0.9148, 0.2474, 0.7346], ["O", 0.5847, 0.0526, 0.745], ["O", 0.3319, 0.173, 0.9641], ["O", 0.4914, 0.4944, 0.963], ["O", 0.3274, 0.1809, 0.6238], ["O", 0.7238, 0.3669, 0.7454], ["P", 0.8773, 0.7232, 0.8115], ["O", 0.9011, 0.6071, 0.9147], ["Hf", 0.8779, 0.1116, 0.8766], ["O", 0.9657, 0.8581, 0.905], ["Hf", 0.9965, 0.1818, 0.6545], ["O", 0.5099, 0.8421, 0.9119], ["O", 0.543, 0.69, 0.7905], ["Hf", 0.7052, 0.8642, 0.8077], ["O", 0.1786, 0.8583, 0.9662], ["O", 0.0457, 0.8178, 0.8168], ["O", 0.1948, 0.4232, 0.6693], ["O", 0.3206, 0.6669, 0.6238], ["O", 0.2485, 0.1402, 0.9088], ["Hf", 0.427, 0.5559, 0.7615], ["Hf", 0.1982, 0.0025, 0.6512], ["O", 0.8338, 0.6869, 0.6239], ["P", 0.556, 0.6067, 0.6932], ["O", 0.5354, 0.3664, 0.9147], ["Hf", 0.2937, 0.0005, 0.9357], ["O", 0.0867, 0.5125, 0.9063], ["O", 0.5353, 0.6322, 0.7247], ["O", 0.3603, 0.0641, 0.6763], ["O", 0.6522, 0.8278, 0.6265], ["O", 0.9917, 0.9954, 0.9651], ["O", 0.4992, 0.688, 0.6753], ["O", 0.1639, 0.3293, 0.9614], ["O", 0.8214, 0.1651, 0.9636], ["O", 0.1142, 0.1138, 0.7602], ["Hf", 0.985, 0.3585, 0.9339], ["O", 0.9392, 0.2979, 0.8554], ["Hf", 0.4748, 0.8294, 0.6515], ["P", 0.5657, 0.3232, 0.7537], ["O", 0.0034, 0.0556, 0.8571], ["O", 0.6608, 0.8411, 0.964], ["O", 0.0035, 0.996, 0.6251]]}, "structure_after_r2scan": {"lattice_angstrom": [[9.228, 5.328, 0.0], [-9.228, 5.328, 0.0], [0.0, 0.0, 46.581]], "sites_fractional": [["Si", 0.9991, 0.498, 0.588], ["Si", 0.1684, 0.8334, 0.5882], ["Si", 0.001, 0.9948, 0.5887], ["Si", 0.1637, 0.3281, 0.5872], ["Si", 0.3299, 0.6634, 0.5877], ["Si", 0.3349, 0.1683, 0.5881], ["Si", 0.4975, 0.4976, 0.5886], ["Si", 0.6628, 0.8287, 0.5897], ["Si", 0.503, 0.9999, 0.5885], ["Si", 0.6674, 0.3305, 0.5892], ["Si", 0.8326, 0.666, 0.5891], ["Si", 0.8343, 0.1631, 0.5874], ["C", 0.1656, 0.6656, 0.5747], ["C", 0.3364, 0.0014, 0.5754], ["C", 0.1659, 0.1627, 0.5746], ["C", 0.3307, 0.4973, 0.5748], ["C", 0.4983, 0.831, 0.5752], ["C", 0.5018, 0.3329, 0.5753], ["C", 0.6649, 0.6645, 0.5756], ["C", 0.833, 0.9951, 0.5758], ["C", 0.6683, 0.1651, 0.5748], ["C", 0.8321, 0.4987, 0.5757], ["C", 0.0004, 0.8307, 0.5749], ["C", 0.9988, 0.3307, 0.5744], ["Si", 0.1664, 0.6666, 0.5343], ["Si", 0.3342, 0.0005, 0.5345], ["Si", 0.1663, 0.1655, 0.5342], ["Si", 0.3328, 0.4996, 0.5343], ["Si", 0.4997, 0.8329, 0.5345], ["Si", 0.5006, 0.3333, 0.5346], ["Si", 0.6662, 0.6663, 0.5348], ["Si", 0.8332, 0.9986, 0.5347], ["Si", 0.6668, 0.1664, 0.5343], ["Si", 0.8328, 0.4998, 0.5348], ["Si", 1.0, 0.8329, 0.5344], ["Si", 0.9997, 0.3329, 0.5341], ["C", 0.1667, 0.5, 0.5209], ["C", 0.3333, 0.8333, 0.5209], ["C", 0.1667, 1.0, 0.5209], ["C", 0.3333, 0.3333, 0.5209], ["C", 0.5, 0.6667, 0.5209], ["C", 0.5, 0.1667, 0.5209], ["C", 0.6667, 0.5, 0.5209], ["C", 0.8333, 0.8333, 0.5209], ["C", 0.6667, 1.0, 0.5209], ["C", 0.8333, 0.3333, 0.5209], ["C", 0.0, 0.6667, 0.5209], ["C", 0.0, 0.1667, 0.5209], ["Si", 0.1667, 0.5, 0.4802], ["Si", 0.3333, 0.8333, 0.4802], ["Si", 0.1667, 1.0, 0.4802], ["Si", 0.3333, 0.3333, 0.4802], ["Si", 0.5, 0.6667, 0.4802], ["Si", 0.5, 0.1667, 0.4802], ["Si", 0.6667, 0.5, 0.4802], ["Si", 0.8333, 0.8333, 0.4802], ["Si", 0.6667, 1.0, 0.4802], ["Si", 0.8333, 0.3333, 0.4802], ["Si", 0.0, 0.6667, 0.4802], ["Si", 0.0, 0.1667, 0.4802], ["C", 0.1667, 0.6667, 0.4667], ["C", 0.3333, 0.0, 0.4667], ["C", 0.1667, 0.1667, 0.4667], ["C", 0.3333, 0.5, 0.4667], ["C", 0.5, 0.8333, 0.4667], ["C", 0.5, 0.3333, 0.4667], ["C", 0.6667, 0.6667, 0.4667], ["C", 0.8333, 0.0, 0.4667], ["C", 0.6667, 0.1667, 0.4667], ["C", 0.8333, 0.5, 0.4667], ["C", 0.0, 0.8333, 0.4667], ["C", 0.0, 0.3333, 0.4667], ["Si", 0.1667, 0.6667, 0.4261], ["Si", 0.3333, 0.0, 0.4261], ["Si", 0.1667, 0.1667, 0.4261], ["Si", 0.3333, 0.5, 0.4261], ["Si", 0.5, 0.8333, 0.4261], ["Si", 0.5, 0.3333, 0.4261], ["Si", 0.6667, 0.6667, 0.4261], ["Si", 0.8333, 0.0, 0.4261], ["Si", 0.6667, 0.1667, 0.4261], ["Si", 0.8333, 0.5, 0.4261], ["Si", 0.0, 0.8333, 0.4261], ["Si", 0.0, 0.3333, 0.4261], ["C", 1.0, 0.5, 0.4128], ["C", 0.1667, 0.8333, 0.4128], ["C", 0.0, 0.0, 0.4128], ["C", 0.1667, 0.3333, 0.4128], ["C", 0.3333, 0.6667, 0.4128], ["C", 0.3333, 0.1667, 0.4128], ["C", 0.5, 0.5, 0.4128], ["C", 0.6667, 0.8333, 0.4128], ["C", 0.5, 1.0, 0.4128], ["C", 0.6667, 0.3333, 0.4128], ["C", 0.8333, 0.6667, 0.4128], ["C", 0.8333, 0.1667, 0.4128], ["Si", 1.0, 0.5, 0.3721], ["Si", 0.1667, 0.8333, 0.3721], ["Si", 0.0, 0.0, 0.3721], ["Si", 0.1667, 0.3333, 0.3721], ["Si", 0.3333, 0.6667, 0.3721], ["Si", 0.3333, 0.1667, 0.3721], ["Si", 0.5, 0.5, 0.3721], ["Si", 0.6667, 0.8333, 0.3721], ["Si", 0.5, 1.0, 0.3721], ["Si", 0.6667, 0.3333, 0.3721], ["Si", 0.8333, 0.6667, 0.3721], ["Si", 0.8333, 0.1667, 0.3721], ["C", 0.1667, 0.6667, 0.3586], ["C", 0.3333, 0.0, 0.3586], ["C", 0.1667, 0.1667, 0.3586], ["C", 0.3333, 0.5, 0.3586], ["C", 0.5, 0.8333, 0.3586], ["C", 0.5, 0.3333, 0.3586], ["C", 0.6667, 0.6667, 0.3586], ["C", 0.8333, 0.0, 0.3586], ["C", 0.6667, 0.1667, 0.3586], ["C", 0.8333, 0.5, 0.3586], ["C", 0.0, 0.8333, 0.3586], ["C", 0.0, 0.3333, 0.3586], ["H", 0.1667, 0.6667, 0.3356], ["H", 0.3333, 0.0, 0.3356], ["H", 0.1667, 0.1667, 0.3356], ["H", 0.3333, 0.5, 0.3356], ["H", 0.5, 0.8333, 0.3356], ["H", 0.5, 0.3333, 0.3356], ["H", 0.6667, 0.6667, 0.3356], ["H", 0.8333, 0.0, 0.3356], ["H", 0.6667, 0.1667, 0.3356], ["H", 0.8333, 0.5, 0.3356], ["H", 0.0, 0.8333, 0.3356], ["H", 0.0, 0.3333, 0.3356], ["Si", 0.9998, 0.5016, 0.0004], ["Si", 0.1689, 0.8378, 1.0], ["Si", 0.0003, 0.0009, 0.0004], ["Si", 0.1639, 0.3337, 0.9997], ["Si", 0.3346, 0.6677, 0.9992], ["Si", 0.3327, 0.1685, 0.9993], ["Si", 0.498, 0.4984, 0.9992], ["Si", 0.6659, 0.836, 0.9999], ["Si", 0.4989, 0.0026, 1.0], ["Si", 0.669, 0.3384, 0.0003], ["Si", 0.8354, 0.6709, 0.0013], ["Si", 0.8315, 0.1663, 0.0001], ["C", 0.1682, 0.669, 0.0126], ["C", 0.3349, 0.0043, 0.0135], ["C", 0.1669, 0.1687, 0.0129], ["C", 0.332, 0.4995, 0.0128], ["C", 0.4999, 0.8359, 0.013], ["C", 0.4991, 0.3339, 0.0129], ["C", 0.6644, 0.6674, 0.0129], ["C", 0.8329, 0.0005, 0.0135], ["C", 0.6663, 0.1688, 0.0131], ["C", 0.835, 0.5038, 0.014], ["C", 0.0018, 0.8358, 0.014], ["C", 0.9988, 0.3332, 0.0134], ["Si", 0.167, 0.6671, 0.0536], ["Si", 0.3339, 0.0011, 0.054], ["Si", 0.1669, 0.167, 0.0538], ["Si", 0.333, 0.4996, 0.0537], ["Si", 0.5, 0.8338, 0.0538], ["Si", 0.4994, 0.3331, 0.0538], ["Si", 0.6657, 0.6665, 0.0538], ["Si", 0.833, 0.9998, 0.054], ["Si", 0.6664, 0.1669, 0.0538], ["Si", 0.8338, 0.5008, 0.0542], ["Si", 0.0005, 0.8336, 0.0542], ["Si", 0.9998, 0.333, 0.0539], ["C", 0.1667, 0.5, 0.0675], ["C", 0.3333, 0.8333, 0.0675], ["C", 0.1667, 1.0, 0.0675], ["C", 0.3333, 0.3333, 0.0675], ["C", 0.5, 0.6667, 0.0675], ["C", 0.5, 0.1667, 0.0675], ["C", 0.6667, 0.5, 0.0675], ["C", 0.8333, 0.8333, 0.0675], ["C", 0.6667, 1.0, 0.0675], ["C", 0.8333, 0.3333, 0.0675], ["C", 0.0, 0.6667, 0.0675], ["C", 0.0, 0.1667, 0.0675], ["Si", 0.1667, 0.5, 0.1081], ["Si", 0.3333, 0.8333, 0.1081], ["Si", 0.1667, 1.0, 0.1081], ["Si", 0.3333, 0.3333, 0.1081], ["Si", 0.5, 0.6667, 0.1081], ["Si", 0.5, 0.1667, 0.1081], ["Si", 0.6667, 0.5, 0.1081], ["Si", 0.8333, 0.8333, 0.1081], ["Si", 0.6667, 1.0, 0.1081], ["Si", 0.8333, 0.3333, 0.1081], ["Si", 0.0, 0.6667, 0.1081], ["Si", 0.0, 0.1667, 0.1081], ["C", 0.1667, 0.6667, 0.1216], ["C", 0.3333, 0.0, 0.1216], ["C", 0.1667, 0.1667, 0.1216], ["C", 0.3333, 0.5, 0.1216], ["C", 0.5, 0.8333, 0.1216], ["C", 0.5, 0.3333, 0.1216], ["C", 0.6667, 0.6667, 0.1216], ["C", 0.8333, 0.0, 0.1216], ["C", 0.6667, 0.1667, 0.1216], ["C", 0.8333, 0.5, 0.1216], ["C", 0.0, 0.8333, 0.1216], ["C", 0.0, 0.3333, 0.1216], ["Si", 0.1667, 0.6667, 0.1622], ["Si", 0.3333, 0.0, 0.1622], ["Si", 0.1667, 0.1667, 0.1622], ["Si", 0.3333, 0.5, 0.1622], ["Si", 0.5, 0.8333, 0.1622], ["Si", 0.5, 0.3333, 0.1622], ["Si", 0.6667, 0.6667, 0.1622], ["Si", 0.8333, 0.0, 0.1622], ["Si", 0.6667, 0.1667, 0.1622], ["Si", 0.8333, 0.5, 0.1622], ["Si", 0.0, 0.8333, 0.1622], ["Si", 0.0, 0.3333, 0.1622], ["C", 1.0, 0.5, 0.1756], ["C", 0.1667, 0.8333, 0.1756], ["C", 0.0, 0.0, 0.1756], ["C", 0.1667, 0.3333, 0.1756], ["C", 0.3333, 0.6667, 0.1756], ["C", 0.3333, 0.1667, 0.1756], ["C", 0.5, 0.5, 0.1756], ["C", 0.6667, 0.8333, 0.1756], ["C", 0.5, 1.0, 0.1756], ["C", 0.6667, 0.3333, 0.1756], ["C", 0.8333, 0.6667, 0.1756], ["C", 0.8333, 0.1667, 0.1756], ["Si", 1.0, 0.5, 0.2162], ["Si", 0.1667, 0.8333, 0.2162], ["Si", 0.0, 0.0, 0.2162], ["Si", 0.1667, 0.3333, 0.2162], ["Si", 0.3333, 0.6667, 0.2162], ["Si", 0.3333, 0.1667, 0.2162], ["Si", 0.5, 0.5, 0.2162], ["Si", 0.6667, 0.8333, 0.2162], ["Si", 0.5, 1.0, 0.2162], ["Si", 0.6667, 0.3333, 0.2162], ["Si", 0.8333, 0.6667, 0.2162], ["Si", 0.8333, 0.1667, 0.2162], ["C", 0.1667, 0.6667, 0.2298], ["C", 0.3333, 0.0, 0.2298], ["C", 0.1667, 0.1667, 0.2298], ["C", 0.3333, 0.5, 0.2298], ["C", 0.5, 0.8333, 0.2298], ["C", 0.5, 0.3333, 0.2298], ["C", 0.6667, 0.6667, 0.2298], ["C", 0.8333, 0.0, 0.2298], ["C", 0.6667, 0.1667, 0.2298], ["C", 0.8333, 0.5, 0.2298], ["C", 0.0, 0.8333, 0.2298], ["C", 0.0, 0.3333, 0.2298], ["H", 0.1667, 0.6667, 0.2527], ["H", 0.3333, 0.0, 0.2527], ["H", 0.1667, 0.1667, 0.2527], ["H", 0.3333, 0.5, 0.2527], ["H", 0.5, 0.8333, 0.2527], ["H", 0.5, 0.3333, 0.2527], ["H", 0.6667, 0.6667, 0.2527], ["H", 0.8333, 0.0, 0.2527], ["H", 0.6667, 0.1667, 0.2527], ["H", 0.8333, 0.5, 0.2527], ["H", 0.0, 0.8333, 0.2527], ["H", 0.0, 0.3333, 0.2527], ["O", 0.1161, 0.5221, 0.8334], ["O", 0.8685, 0.0519, 0.7892], ["Hf", 0.7174, 0.5069, 0.9362], ["Hf", 0.1404, 0.938, 0.7777], ["O", 0.6762, 0.666, 0.9225], ["O", 0.2266, 0.4, 0.7735], ["O", 0.8024, 0.7198, 0.8328], ["O", 0.7878, 0.2565, 0.9184], ["O", 0.912, 0.2718, 0.6732], ["Hf", 0.1375, 0.5378, 0.7749], ["O", 0.9549, 0.3378, 0.789], ["O", 0.3447, 0.6534, 0.7547], ["O", 0.0509, 0.7106, 0.8691], ["O", 0.1026, 0.8205, 0.744], ["O", 0.554, 0.4277, 0.7639], ["Hf", 0.5257, 0.8787, 0.8701], ["O", 0.9948, 0.49, 0.9656], ["O", 0.6886, 0.2661, 0.6906], ["P", 0.0348, 0.7369, 0.901], ["O", 0.8955, 0.5637, 0.8082], ["Hf", 0.8537, 0.8531, 0.9381], ["O", 0.1739, 0.1597, 0.6685], ["Hf", 0.7389, 0.1452, 0.7787], ["O", 0.7069, 0.1904, 0.8204], ["O", 0.4964, 0.0064, 0.964], ["O", 0.8387, 0.1581, 0.6233], ["O", 0.2725, 0.1088, 0.8188], ["O", 0.5911, 0.2356, 0.7817], ["O", 0.8973, 0.7954, 0.7856], ["O", 0.0059, 0.4947, 0.6226], ["O", 0.3525, 0.8747, 0.7236], ["O", 0.8613, 0.9731, 0.6713], ["O", 0.1926, 0.8132, 0.9119], ["Hf", 0.7027, 0.1895, 0.6509], ["O", 0.5966, 0.0001, 0.6757], ["O", 0.6694, 0.3137, 0.6243], ["O", 0.3296, 0.681, 0.8656], ["Hf", 0.4237, 0.8649, 0.7643], ["Hf", 0.5092, 0.0706, 0.7071], ["O", 0.4952, 0.0553, 0.911], ["Hf", 0.2699, 0.287, 0.9316], ["O", 0.5211, 0.0033, 0.6242], ["Hf", 0.1419, 0.7451, 0.708], ["O", 0.1554, 0.3128, 0.6225], ["O", 0.665, 0.8585, 0.8469], ["O", 0.8158, 0.9937, 0.9169], ["Hf", 0.0403, 0.207, 0.7668], ["O", 0.1801, 0.8478, 0.623], ["Hf", 0.4635, 0.1115, 0.8181], ["O", 0.3511, 0.9899, 0.7813], ["O", 0.5924, 0.9359, 0.7928], ["O", 0.077, 0.2372, 0.9101], ["Hf", 0.1917, 0.4627, 0.874], ["O", 0.7304, 0.6551, 0.6867], ["O", 0.2419, 0.7275, 0.795], ["Hf", 0.6323, 0.2499, 0.8865], ["Hf", 0.205, 0.7349, 0.8388], ["Hf", 0.8889, 0.3686, 0.7107], ["O", 0.2803, 0.7479, 0.6731], ["Hf", 0.8879, 0.3791, 0.8326], ["O", 0.4816, 0.2162, 0.7322], ["Hf", 0.484, 0.6529, 0.936], ["O", 0.4024, 0.9261, 0.8413], ["O", 0.4686, 0.1941, 0.8574], ["O", 0.2771, 0.344, 0.8592], ["O", 0.4805, 0.4391, 0.685], ["O", 0.8345, 0.682, 0.966], ["Hf", 0.6601, 0.0401, 0.9333], ["Hf", 0.335, 0.356, 0.6519], ["Hf", 0.866, 0.8011, 0.658], ["O", 0.0526, 0.8375, 0.6779], ["O", 0.6949, 0.0801, 0.8774], ["Hf", 0.2466, 0.154, 0.8605], ["O", 0.0615, 0.5474, 0.7372], ["O", 0.6773, 0.3574, 0.9658], ["O", 0.352, 0.6656, 0.9645], ["O", 0.4773, 0.4864, 0.6233], ["O", 0.7811, 0.4039, 0.8628], ["Hf", 0.1461, 0.5544, 0.6543], ["O", 0.3479, 0.48, 0.9121], ["O", 0.0074, 0.5512, 0.6858], ["O", 0.9204, 0.2286, 0.737], ["O", 0.6069, 0.0446, 0.7443], ["O", 0.3261, 0.1691, 0.9628], ["O", 0.4938, 0.492, 0.9631], ["O", 0.3308, 0.1763, 0.6238], ["O", 0.7504, 0.3768, 0.7432], ["P", 0.9093, 0.7129, 0.8126], ["O", 0.9161, 0.5968, 0.9153], ["Hf", 0.9127, 0.1101, 0.8806], ["O", 0.9825, 0.8474, 0.9065], ["Hf", 0.9937, 0.1576, 0.6536], ["O", 0.5297, 0.8295, 0.9122], ["O", 0.567, 0.6713, 0.7912], ["Hf", 0.7272, 0.8444, 0.8082], ["O", 0.1841, 0.8613, 0.9657], ["O", 0.0753, 0.8187, 0.8189], ["O", 0.2188, 0.4342, 0.6705], ["O", 0.3248, 0.6651, 0.6235], ["O", 0.2662, 0.126, 0.9071], ["Hf", 0.4468, 0.5396, 0.7623], ["Hf", 0.214, 0.0021, 0.6517], ["O", 0.8345, 0.6796, 0.6238], ["P", 0.5699, 0.599, 0.6933], ["O", 0.5716, 0.3608, 0.9108], ["Hf", 0.3164, 0.9977, 0.9358], ["O", 0.0965, 0.4932, 0.9069], ["O", 0.5516, 0.6176, 0.7253], ["O", 0.3723, 0.0591, 0.6776], ["O", 0.648, 0.824, 0.625], ["O", 0.9954, 0.9954, 0.9654], ["O", 0.52, 0.6895, 0.6766], ["O", 0.1545, 0.3277, 0.9634], ["O", 0.8254, 0.161, 0.9648], ["O", 0.1334, 0.0967, 0.7594], ["Hf", 0.9892, 0.354, 0.9368], ["O", 0.9789, 0.2956, 0.8598], ["Hf", 0.4884, 0.8226, 0.6506], ["P", 0.5933, 0.3168, 0.7537], ["O", 0.0292, 0.0494, 0.8593], ["O", 0.6665, 0.8403, 0.9637], ["O", 0.0063, 0.9908, 0.625]]}, "definitions": "The barrier for holes is the channel's valence edge less the insulator's, and that for electrons is the insulator's conduction edge less the channel's. By our own rule, the glass's valence edge passes over one filled level for every 20 anions, which in oxides usually puts it 0.2 to 0.7 eV under the highest, and with nitrogen can put it further. Its conduction edge passes over up to as many empty levels that are spread over fewer than ten atoms.", "run_times": ["r²SCAN and HSE06 on the channel's crystal (8 atoms): 8 s on 16 vCPUs (Intel Xeon).", "melt, quench and vibrations of the glass with PET-MAD, 6 runs (110 atoms): 2,249 to 2,726 s each on 4 vCPUs (AMD EPYC).", "r²SCAN relaxation of the glass in the DFT code, 6 runs (110 atoms): 255 to 842 s each on 16 vCPUs (AMD EPYC).", "levels of the glass in the DFT code, once with HSE06 and twice with dielectric-dependent PBE0, 6 runs (110 atoms): 584 to 987 s each on 16 vCPUs (AMD EPYC, Intel Xeon).", "melt and quench of the insulator on the channel with PET-MAD, 10 runs (290 atoms): 772 to 2,811 s each on 16 vCPUs (AMD EPYC, Intel Xeon).", "r²SCAN relaxation of the stack in the DFT code, 10 runs (386 atoms): 265 to 628 s each on 16 vCPUs (AMD EPYC, Intel Xeon)."]}